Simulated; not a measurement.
{"formula": "HfCo", "space_group": "Cmcm", "property": "plasma frequency and Fermi velocity", "method": {"name": "r²SCAN", "program": "The DFT code and BoltzTraP2 26.3.1", "known_error": "In our tests on 28 metals, its plasma frequencies missed the measured ones by 13% in the median and were mostly too high, most of all in the magnets Fe and FeSn, at 1.7 and 2.6 times the measured."}, "notes": ["BoltzTraP2 interpolated the bands from 990 irreducible k-points. The sums over the Fermi surface are at 300 K, without spin–orbit coupling. The plasma frequency is Drude's, unscreened. All electrons are taken to have one mean free path λ, which isn't calculated. Correlations that make electrons heavier are left out.", "These are the figures of the magnetic order that is given, and can change much with that order.", "The remaining notes are on the crystal's structure and ground state.", "r²SCAN puts the magnetic metals Cr, Fe and Co too low in energy beside many of their compounds, so one that has been made can seem unstable, most of all where that element is among its competing phases.", "r²SCAN can give a metal moments that are too large, or that the real one lacks, and can choose the wrong order."], "structure": {"cell": {"a": 3.154, "b": 18.591, "c": 4.319}, "sites": [["Hf", "4c", 0, 0.0607, 0.25], ["Hf", "4c", 0, 0.8075, 0.25], ["Co", "4c", 0, 0.4375, 0.25], ["Co", "4c", 0, 0.669, 0.25]], "relaxed_in": "r²SCAN", "starting_structure": "a calculated one from the Open Quantum Materials Database"}, "values": {"plasma_frequency_eV": 2.6, "rms_fermi_velocity_1e5_m_per_s": 3.58, "resistivity_times_mean_free_path_1e-16_ohm_m2": 28.5, "lowest_plasma_frequency_eV": 1.09, "highest_plasma_frequency_eV": 3.38, "resistivity_times_mean_free_path_along_best_axis_1e-16_ohm_m2": 17.8, "resistivity_times_mean_free_path_along_worst_axis_1e-16_ohm_m2": 146}, "ground_state": {"method": "r²SCAN", "program": "dft", "energy_above_hull_meV_per_atom": 78, "magnetic_order": "antiferromagnetic"}, "notes_on_the_results": {"notes": ["The plasma frequency is 3.38 eV along c, 2.76 along a and 1.09 along b, with a root mean square of 2.60. On their own k-mesh, these sums have 0.32 states per eV and atom at the Fermi level.", "The resistivity times λ is 17.8 × 10⁻¹⁶ Ω m² along c, 23.7 along a and 146 along b, with a harmonic mean of 28.5.", "The remaining notes are on the crystal's structure and ground state.", "The crystal lies 78 meV per atom above another structure of this formula, a measured one (COD 1525530) in space group Pm-3m."]}, "run_times": {"this_property": ["r²SCAN single point with band energies, 10 runs (16 atoms, 352 k-points, spin-polarised): from 53 s (bands at 72 k-points) to 3.0 min (bands at 330 k-points) on 16 vCPUs, summing to 18 min.", "BoltzTraP2, band interpolation and Boltzmann transport, 4 runs (16 atoms, 20 bands): from 4 s (72 irreducible k-points) to 9 s (990 irreducible k-points) on 4 vCPUs (Intel Xeon), summing to 22 s.", "Together these used 4.7 vCPU-hours."]}}